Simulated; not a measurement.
{"film": "amorphous In–Ga–Zn oxide (In:Ga:Zn = 2:1:2)", "defect": "two added H, from a split H₂", "method": "Plane-wave PAW DFT in VASP 6.6.1, with the potentials In_d, Ga_d_GW, Zn, O and H, at 450 eV, in a periodic amorphous cell of about 72 metal atoms, made self-consistent at the one k-point (¼, ¼, ¼). Each run begins with a rough one in PBEsol, which in a charged cell gives a BRMIX warning, as it starts from neutral atoms. Every run is a single point at a structure that r²SCAN relaxed in our DFT code, in a cell that a learned potential had quenched. A defect's structure is a minimum from a search about one site. It needn't be the lowest there, nor its charge the stable one. The cell has one defect for about 100 O, and a uniform background cancels any charge. Its O are matched to the perfect film's by the least movement, which also names any vacant site, and a distance from the defect is from the nearest of that site and its H. r²SCAN and LAK are meta-GGAs, and HSE06 is a screened hybrid. A shift is a core electron's binding energy, as XPS sees it, less its element's mean in the perfect cell. An initial-state shift has no hole, and is that of the depth of r²SCAN's 1s level, for the metals too. A shift with the hole comes from the cost in total energy of taking an electron from one atom's O 1s, In 3d, Ga 2p or Zn 2p shell and out of the cell, while the valence electrons relax, without spin, and the atoms and the other core electrons are held. That cost less the 1s level's depth is set against its mean over eight O, or two atoms of that metal, drawn at random from the perfect cell, and the difference is added to the initial-state shift. A defect's cell is aligned with the perfect one on the levels of the half of the atoms that lie furthest from the defect. The atoms described are any hydroxyl's O, the nearest metal to any H on metal and, where electrons are trapped, the nearby metal or pair of metals whose spheres gain most s electrons in r²SCAN. Beside an H, those must also match the metals that hold the electrons in our DFT code. If that leaves no O or no metal, the most changed one is added, which is that within 4 Å whose 1s level the defect moves most, up or down. In, Ga and Zn count as bonded to O within 2.65, 2.35 and 2.5 Å, and to H within 2.45, 2.2 and 2.25, and H to O within 1.3.", "film's_making": "The film is modelled by 7 cubic, periodic and stoichiometric cells of 161 atoms, with no surface and no hydrogen of their own. A learned potential cooled each from a melt, at 10 K/ps from 1,900 to 700 K, at no pressure. 1 more of this film's cells was dropped for beginning to crystallise. r²SCAN relaxed the cells to zero pressure, though a cube keeps a shear stress of about 1 GPa, and aged them: it put a vacancy (neutral, and +2) or a proton at each O, or a hydride beside each metal atom, relaxed, undid that and relaxed again, and kept any form that was over 0.04 eV lower with no O–O or metal–metal bond. A wider search can still find lower ones. A sputtered or ALD film isn't made so, and its structure may differ.", "known_errors": "An initial-state shift can have the wrong sign beside a defect: in our first 450 or so defects, r²SCAN's hole added 0.4 to 1.0 eV at a hydroxyl, and took 0.3 to 1.0 eV from a metal with trapped electrons, 0.2 ± 0.1 from a hydride's metal and 0.1 ± 0.2 from an O beside a vacancy. Beside a charged defect that was alone, with no free carriers, the shifts would be roughly 0.2 eV higher for each positive charge and lower for each negative one, which can be 100% of them, and that isn't added. The few drawn atoms leave the zero of the shifts with a hole unsure by about 0.04 eV, or 8% of a shift of 0.5 eV. In five defects' cells, a cutoff of 600 eV or four k-points moved r²SCAN's shifts by at most 0.01 eV, or 2% of their mean size. Between gases, such shifts were within about 5% of those of PySCF with all electrons, though each metal had only two or three gases. No larger cell was tried, and no second code has repeated a film.", "lab_check": "Against hydroxyls' measured O 1s shifts in eight crystalline hydroxides and oxyhydroxides, r²SCAN's were 14% (0.16 eV) off on average, mostly too small, which passes our bar of 25%. LAK's and HSE06's were 12% off. In amorphous InGaZnO₄, ZnGa₂O₄ and ZnAl₂O₄, seven separations of O 1s from a metal's line, less the same in that metal's own oxide, were 92% (0.23 eV) off in r²SCAN, which misses that bar, though the sources themselves scatter by 0.1 to 0.3 eV. The shifts of metal–metal bonds in GaSe and InSe had the right sign and were 33% too small, but are too few for a test. No shift at a vacancy or a hydride was checked.", "series": "XPS shifts: split H₂ molecules in amorphous In–Ga–Zn oxide (In:Ga:Zn = 2:1:2)", "cell": {"name": "cell 3, site 156", "atoms_with_no_defect": "In28 Ga14 Zn28 O91", "side_Å": 12.62, "film's_density_g/cm³": 6.03}, "charge": "0", "hydrogen_is": "one H on metal and a hydroxyl", "atoms_within_4_Å_of_the_defect_or_described_below,_by_their_numbers_in_this_cell,_xyz_in_Å": "H 161: 0.00 0.00 0.00; H 162: -1.00 0.05 -0.77; O 156: 0.77 0.02 0.68; In 18: -1.47 1.83 -1.21; Zn 66: 1.75 -1.58 0.14; Zn 60: -0.29 0.30 2.34; Zn 51: 1.43 2.00 0.46; Zn 56: -2.47 -0.31 -2.79; O 98: -3.42 0.72 -1.25; O 139: -1.23 1.21 -3.21; Ga 39: -3.28 0.37 0.71; O 96: -2.21 2.04 0.77; O 134: -2.30 -2.15 -2.24; Ga 40: -2.54 -2.49 -0.49; O 124: -2.16 -0.36 2.20; O 112: 0.47 2.86 -1.14; O 94: 0.37 2.33 2.13; O 110: -1.13 -2.93 0.56; O 106: -3.83 -1.43 0.30; O 105: 0.28 -1.59 -3.61; O 133: 1.47 -3.14 -1.00; O 120: 2.32 0.52 -2.92; Zn 67: -1.92 -2.34 2.28; O 76: 3.12 2.14 -0.47; In 17: 0.55 0.41 -4.25; Ga 29: -1.23 3.21 1.71; O 144: 3.67 -1.14 -0.29; O 88: 2.34 -2.58 1.73", "atoms": [{"line": "O 1s of atom 156", "is": "a hydroxyl's O", "neighbours_(and_how_many_O_each_metal_has)": "Zn at 1.95 Å (4 O), Zn at 1.99 Å (4 O), Zn at 2.10 Å (4 O); H at 1.023 and 2.28 Å", "from_the_defect_Å": 1.02, "in_the_perfect_film": "Zn at 1.90 Å (4 O), Zn at 1.91 Å (4 O), Zn at 1.94 Å (4 O)", "moved_from_there_Å": 0.34, "initial-state_shift_in_r²SCAN_eV": 0.98, "of_which_the_change_from_the_perfect_film_eV": 1.36, "shift_with_the_hole_eV": {"r²SCAN": 1.37, "LAK": 1.44, "HSE06": 1.37}}, {"line": "In 3d of atom 18", "is": "the nearest metal to an H on metal", "neighbours": "O at 2.11, 2.13, 2.18, 2.20 and 2.24 Å; H at 1.90 Å; nearest metal Zn at 2.84 Å", "from_the_defect_Å": 1.9, "in_the_perfect_film": "O at 2.06, 2.08, 2.15, 2.16 and 2.19 Å; nearest metal Zn at 2.96 Å", "moved_from_there_Å": 0.12, "initial-state_shift_in_r²SCAN_eV": -0.38, "of_which_the_change_from_the_perfect_film_eV": -0.38, "shift_with_the_hole_eV": {"r²SCAN": -0.42, "LAK": -0.45, "HSE06": -0.47}}], "other_atoms_within_4_Å": {"columns": "the atom (and its neighbours), its distance from the defect in Å, its initial-state shift in r²SCAN, and the change in that from the perfect film, in eV", "rows": ["Zn 66 (4 O) 2.36 -0.26 0.20", "Zn 60 (4 O) 2.38 0.38 0.25", "Zn 51 (4 O) 2.50 0.52 0.41", "Zn 56 (4 O) 2.53 -0.03 -0.04", "O 98 (InGaZn2) 2.56 -0.23 -0.35", "O 139 (In3Zn) 2.71 -0.34 -0.26", "Ga 39 (5 O) 2.74 -0.04 -0.02", "O 96 (InGa2) 2.79 0.03 -0.26", "O 134 (GaZn2) 2.95 -0.27 0.04", "Ga 40 (4 O) 2.98 -0.28 0.03", "O 124 (InGaZn2) 3.11 0.22 0.09", "O 112 (In3Zn) 3.12 0.17 0.05", "O 94 (InGaZn2) 3.18 0.53 0.29", "O 110 (InGaZn) 3.19 -0.12 0.02", "O 106 (Ga2Zn) 3.36 -0.11 -0.02", "O 105 (In2Ga) 3.53 -0.53 -0.02", "O 133 (In2Zn) 3.60 -0.30 0.08", "O 120 (In2Zn) 3.76 -0.67 -0.03", "Zn 67 (4 O) 3.79 -0.15 0.01", "O 76 (InZn3) 3.81 0.04 0.04", "In 17 (6 O) 3.83 -0.48 0.03", "Ga 29 (4 O) 3.84 0.12 0.00", "O 144 (InZn3) 3.85 -0.07 0.02", "O 88 (In2Zn) 3.89 -0.46 0.09"]}, "initial-state_shifts_in_r²SCAN_of_the_cell's_90_O_other_than_a_hydroxyl's": {"mean_change_from_the_perfect_film_of_the_15_within_4_Å_eV": -0.01, "greatest_eV": {"here": 0.6, "at_the_same_sites_in_the_perfect_film": 0.59}, "number_over_+0.8_eV": {"here": 0, "at_the_same_sites_in_the_perfect_film": 0}}, "mean_seconds_for_one_hole_on_16_vCPUs,_with_the_last_two_starting_from_r²SCAN's_orbitals": {"the start in PBEsol": 232, "r²SCAN": 346, "LAK": 477, "HSE06": 2631}, "run_times": ["r²SCAN ground state, with core levels and field gradients, in VASP, 2 runs (161 to 163 atoms): 517 to 564 s each on 16 vCPUs (AMD EPYC, Intel Xeon).", "single points with a core hole in r²SCAN, then LAK, then HSE06, in VASP, 2 runs (163 atoms): 3,171 to 4,207 s each on 16 vCPUs (AMD EPYC, Intel Xeon).", "LAK ground state, with core levels and field gradients, in VASP (163 atoms): 765 s on 16 vCPUs (AMD EPYC).", "HSE06 ground state, with core levels and field gradients, in VASP (163 atoms): 3,118 s on 16 vCPUs (AMD EPYC)."]}